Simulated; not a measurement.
{"formula": "MgRuSn2", "space_group": "Cmcm", "property": "relaxed structure and formation energy", "method": {"name": "r²SCAN", "program": "dft", "known_error": "On alloys and other crystals with few anions or none in our tests, it missed measured formation enthalpies by 0.05 eV per atom and volumes by 1.5% on average. Its competing phases and elements may have used one too. Put on one zero, their energies agreed within 0.13 meV per atom in nine of ten, but about one magnetic run in fifty ended in another state."}, "notes": ["The values with spin–orbit coupling rest on a further run, with no atom moved and the spins started along c. All the others leave it out.", "The hull is built from a list of measured and predicted phases of these elements, in the same method. Most of those were relaxed by a learned potential and then loosely by DFT, which in a few left the potential's cell as it was.", "In our tests the cohesive energies of 22 transition metals missed by 0.4 eV per atom on average, and a compound carries its elements' errors in proportion.", "The states at the Fermi level are averaged over about 0.1 eV.", "The formation energy is relative to hcp Mg, hcp Ru and grey Sn.", "Our list of phases has no other structure of this formula, so none was compared.", "r²SCAN puts grey tin, the reference for Sn, about 0.1 eV per atom too far below white tin, the metal (against the real difference in Mehl et al., arXiv:2010.07168). So a metal's formation energy can be about 0.1 eV too high for each Sn atom, as our fit to measured intermetallics also finds, with a wide scatter. That changes its energy above the hull only where elemental Sn is a competing phase."], "caution": "Some of these results are doubtful; see the notes after them.", "values": {"formation_energy_eV_per_atom": -0.186, "energy_above_hull_meV_per_atom": 16, "cohesive_energy_eV_per_atom": 3.82, "band_gap_eV": 0.0, "states_at_fermi_level_per_eV_per_atom": 0.24, "unenhanced_sommerfeld_coefficient_mJ_per_K2_per_mol_of_atoms": 0.56, "density_g_per_cm3": 7.59, "volume_Å3_per_atom": 19.84, "magnetic_order": "antiferromagnetic", "kind_of_order_is_decided_in_this_method": true, "net_moment_μB_per_formula_unit": 0.0, "formation_energy_with_spin_orbit_eV_per_atom": -0.185, "band_gap_with_spin_orbit_eV": 0.0, "states_at_fermi_level_with_spin_orbit_per_eV_per_atom": 0.24, "dimensions_of_bonding": 3, "is_polar": false, "nearest_neighbours_Å": {"Ru–Sn": 2.71, "Mg–Ru": 2.88}, "neighbours": {"Mg": "3 Ru (2 at 2.88 and 1 at 2.96 Å), 8 Sn (4 at 3.15 and 4 at 3.24 Å) and 2 Mg at 3.58 Å [2 more Sn at 3.67 Å]", "Ru": "6 Sn (4 at 2.71 and 2 at 2.83 Å) and 3 Mg (2 at 2.88 and 1 at 2.96 Å)", "Sn": "3 Ru (2 at 2.71 and 1 at 2.83 Å), 3 Sn (1 at 2.94 and 2 at 3.03 Å) and 4 Mg (2 at 3.15 and 2 at 3.24 Å) [1 more Mg at 3.67 Å]"}, "shortest_distances_of_other_pairs_Å": {"Ru–Ru": 3.58}, "lowest_mixture_of_other_formulas": [{"formula": "Ru3Sn7", "space_group": "Im-3m", "share_of_atoms": 0.455, "formation_energy_eV_per_atom": -0.166, "structure_is_from": "the Materials Project"}, {"formula": "MgRuSn", "space_group": "P4/nmm", "share_of_atoms": 0.341, "formation_energy_eV_per_atom": -0.215, "structure_is_from": "OQMD"}, {"formula": "Mg2Sn", "space_group": "Fm-3m", "share_of_atoms": 0.204, "formation_energy_eV_per_atom": -0.26, "structure_is_from": "the Materials Project"}], "energy_above_that_mixture_meV_per_atom": 16}, "structure": {"cell": {"a": 3.583, "b": 10.439, "c": 8.488}, "sites": [["Mg", "4c", 0, 0.0563, 0.25], ["Ru", "4c", 0, 0.7728, 0.25], ["Sn", "8f", 0, 0.3628, 0.0382]], "relaxed_in": "r²SCAN", "before_relaxation": {"source": "a calculated one from the Alexandria database", "space_group": "Cmcm", "cell": {"a": 3.892, "b": 10.156, "c": 8.345}, "sites": [["Mg", "4c", 0, 0.0609, 0.25], ["Ru", "4c", 0, 0.7767, 0.25], ["Sn", "8f", 0, 0.3588, 0.0449]]}}, "notes_on_the_results": {"notes": ["DFT reaches this structure both by itself and after a learned potential has taken the relaxation's first steps. No distortion of lower symmetry was looked for, except any that an order of spins or orbitals brings, so the crystal may be unstable against one.", "The relaxed crystal is itself among the listed phases, one from Alexandria.", "Only some starts reach its moments, and DFT often gives such a metal moments that the real one lacks, so this one's may not be real.", "Its electrons could fill whole bands, but these overlap the next by at least 1.26 eV."]}, "run_times": {"relaxation_and_ground_state": ["The learned potential PET-MAD, first guess at the structure, which DFT may not use (8 atoms): 16 s on 4 vCPUs (AMD EPYC).", "r²SCAN single point, 17 runs: from 5 s (8 atoms, 240 k-points, light settings) to 50 s (16 atoms, 288 k-points, spin-polarised) on 4 vCPUs, summing to 3.8 min.", "r²SCAN single point, 11 runs (16 atoms, spin-polarised, light settings): from 10 s (120 k-points) to 16 s (150 k-points) on 16 vCPUs, summing to 2.5 min.", "r²SCAN relaxation, 3 runs: from 14 s (8 atoms, 288 k-points, 8 steps) to 43 s (16 atoms, 288 k-points, spin-polarised, 6 steps) on 16 vCPUs, summing to 79 s.", "r²SCAN relaxation, 3 runs (8 atoms): from 9 s (96 k-points, 7 steps) to 2.3 min (600 k-points, 9 steps) on 4 vCPUs, summing to 3.0 min.", "r²SCAN single point with band energies (16 atoms, 288 k-points, bands at 156 k-points, spin-polarised): 52 s on 16 vCPUs (AMD EPYC).", "r²SCAN single point with density of states (16 atoms, 72 k-points, 576-point k-mesh for the density of states, spin-polarised): 22 s on 16 vCPUs (Intel Xeon).", "r²SCAN+SOC single point with density of states (16 atoms, 72 k-points, 576-point k-mesh for the density of states): 8.6 min on 16 vCPUs (AMD EPYC).", "Together these used 4.1 vCPU-hours."]}}